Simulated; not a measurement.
{"formula": "RbGd2CuS4", "space_group": "Cmcm", "property": "altermagnetism and spin splitting", "method": {"name": "r²SCAN", "program": "dft", "known_error": "Its classing of a given order agreed with a second analysis for all 137 antiferromagnets in our tests, so it is as sure as the calculated order and structure."}, "notes": ["The remaining notes are on the crystal's structure and ground state.", "The gap in r²SCAN is typically 20 to 30% too narrow, by our tests.", "r²SCAN can choose the wrong magnetic order, or give one to a crystal that really has none."], "values": {"is_altermagnet": false, "largest_spin_moment_within_a_sphere_μB": 6.95, "best_other_order_less_best_altermagnet_meV_per_magnetic_atom": -3.5}, "structure": {"cell": {"a": 4.009, "b": 13.836, "c": 13.821}, "sites": [["Rb", "4c", 0, 0.1062, 0.25], ["Gd", "8f", 0, 0.3656, 0.0613], ["Cu", "4c", 0, 0.8339, 0.25], ["S", "4a", 0, 0, 0], ["S", "4c", 0, 0.423, 0.25], ["S", "8f", 0, 0.2601, 0.6103]], "relaxed_in": "r²SCAN", "starting_structure": "a measured one from the Crystallography Open Database"}, "ground_state": {"method": "r²SCAN", "program": "dft", "energy_above_hull_meV_per_atom": 0, "magnetic_order": "antiferromagnetic"}, "notes_on_the_results": {"notes": ["In the calculated order, spins are parallel out to 4.01 Å, and opposed in all of the Gd–Gd pairs at 4.09 Å and in all at 4.14 Å. The real crystal's pattern can be another.", "It isn't an altermagnet, since an inversion takes one spin's atoms to the other's, which makes the two spins' bands the same at every k-point. Of the orders that were searched, the best altermagnet lies 3.5 meV per Gd higher. That compares the best order of each sort on the structure and k-points of the search's rougher runs, and so leaves out what each gains by relaxing."]}}